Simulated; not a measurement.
{"formula": "Pa2BrCl8", "space_group": "C2/m", "property": "magnetic ground state among collinear orders", "method": {"name": "r²SCAN+rVV10", "program": "dft", "known_error": "On compounds of Ce, Yb and the actinides in our tests, it told rightly whether a magnet has a net moment or is an antiferromagnet in 29 of 41, and gave moments to 30 of 43 that have no magnetic order. Its competing phases and elements may have used any of our builds. Put on one zero, their energies agreed within 0.13 meV per atom in nine of ten, but about one magnetic run in fifty ended in another state."}, "notes": ["The moments are spins alone, and a site's is that within a sphere whose radius is about 0.4 of its atom's shortest bond.", "The values with spin–orbit coupling rest on a further run, with no atom moved and the spins started along c. All the others leave it out.", "Few compounds of Pa have been made, so a missing competing phase is likelier than usual.", "A partly filled 5f shell has several states in r²SCAN, and a calculation can end in one that is up to 0.1 eV per atom above the lowest, with another gap and another ranking of the magnetic orders.", "The moments on protactinium are the spins alone, without the orbital moment, which opposes the spin and is usually as large or larger. The real moments on protactinium, and their order, may be quite different, or they may vanish.", "r²SCAN puts the filled 5f levels of protactinium too high and the empty ones too low, so the real gap may be much wider than r²SCAN's, as it was by 1.5 to 2 eV in our tests of three dioxides."], "caution": "Some of these results are doubtful; see the notes after them.", "values": {"magnetic_order": "ferromagnetic", "kind_of_order_is_decided_in_this_method": false, "net_moment_μB_per_formula_unit": 1.0, "magnetisation_T": 0.031, "site_moments_μB": {"Pa": 0.43}, "with_spin_orbit": {"sizes_of_spin_moments_μB": {"Pa": 0.33}, "net_spin_moment_μB_per_formula_unit": 0.79}, "without_it_on_the_same_k_points": {"sizes_of_spin_moments_μB": {"Pa": 0.43}, "net_spin_moment_μB_per_formula_unit": 1.0}, "list_of_orders": [{"order": "spins opposed in none of the Pa–Pa pairs at 5.77 Å, half at 6.79 Å and all at 6.88 Å", "energy_meV_per_magnetic_atom": 0.0}, {"order": "parallel spins", "energy_meV_per_magnetic_atom": 0}, {"order": "spins opposed in none of the Pa–Pa pairs at 5.77 Å, half at 6.79 Å and none at 6.88 Å", "energy_meV_per_magnetic_atom": 0.0}, {"order": "spins opposed in none of the Pa–Pa pairs at 5.77 Å, all at 6.79 Å and none at 6.88 Å", "energy_meV_per_magnetic_atom": 0.0}, {"order": "spins opposed in all of the Pa–Pa pairs at 5.77 Å, none at 6.79 Å and all at 6.88 Å", "energy_meV_per_magnetic_atom": 0.7}]}, "structure": {"cell": {"a": 7.407, "b": 11.389, "c": 9.038, "beta": 81.27}, "sites": [["Pa", "4i", 0.1334, 0, 0.2837], ["Br", "2a", 0, 0, 0], ["Cl", "4i", 0.2147, 0, 0.5634], ["Cl", "4i", 0.4672, 0, 0.1885], ["Cl", "8j", 0.1206, 0.22, 0.2885]], "relaxed_in": "r²SCAN+rVV10", "starting_structure": "a calculated one from the Alexandria database"}, "ground_state": {"method": "r²SCAN+rVV10", "program": "dft", "energy_above_hull_meV_per_atom": 93}, "notes_on_the_results": {"notes": ["By their coarse meshes of k-points, the list's energies can be several meV off.", "The lowest orders that were compared lie within 1 meV per magnetic atom of each other, so in this method the crystal would order only below about 10 K, if at all, unless other pairs of spins couple more strongly.", "The crystal's relaxation moved far from the starting structure.", "The magnetic order is undecided, since the lowest states are too close to rank with confidence. One of them has opposed spins and no net moment, and the values are for another. The pairs that Br bridges at over 140° are Pa–Br–Pa at 5.77 Å (180°).", "This is the lowest state found from 19 collinear starts. The list's distances and energies, per Pa, are from rougher runs with fewer k-points, on the structure relaxed from parallel spins. With the full k-points, and relaxed only where that promised a gain, the best other state lies within 0.1 meV per Pa of it. In the rougher runs, an opposed order at +0.7 meV per Pa has a gap in r²SCAN+rVV10 that is 0.11 eV wider than parallel spins'. The list leaves out further states, from +0.7 up."]}}